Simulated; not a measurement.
{"formula": "EuAgAs", "space_group": "P6_3/mmc", "property": "plasma frequency and Fermi velocity", "method": {"name": "r²SCAN", "program": "The DFT code and BoltzTraP2 26.3.1", "known_error": "In our tests on 28 metals, its plasma frequencies missed the measured ones by 13% in the median and were mostly too high, most of all in the magnets Fe and FeSn, at 1.7 and 2.6 times the measured."}, "notes": ["BoltzTraP2 interpolated the bands from 765 irreducible k-points. The sums over the Fermi surface are at 300 K, without spin–orbit coupling. The plasma frequency is Drude's, unscreened. All electrons are taken to have one mean free path λ, which isn't calculated. Correlations that make electrons heavier are left out.", "r²SCAN puts europium's filled 4f states too high, so the real crystal may be a semiconductor, with no Fermi surface.", "These are the figures of the magnetic order that is given, and can change much with that order.", "The remaining notes are on the crystal's structure and ground state.", "r²SCAN can make the volume of a compound of divalent Eu 5% too small.", "r²SCAN can choose the wrong magnetic order in a metal."], "caution": "Some of these results are doubtful; see the notes after them.", "values": {"plasma_frequency_eV": 1.18, "rms_fermi_velocity_1e5_m_per_s": 3.71, "resistivity_times_mean_free_path_1e-16_ohm_m2": 143, "lowest_plasma_frequency_eV": 0.66, "highest_plasma_frequency_eV": 1.37, "resistivity_times_mean_free_path_along_best_axis_1e-16_ohm_m2": 113, "resistivity_times_mean_free_path_along_worst_axis_1e-16_ohm_m2": 303, "spin_polarisation_of_current_percent": 100}, "structure": {"cell": {"a": 4.515, "c": 8.039}, "sites": [["Eu", "2a", 0, 0, 0], ["Ag", "2c", "1/3", "2/3", 0.25], ["As", "2d", "1/3", "2/3", 0.75]], "relaxed_in": "r²SCAN", "starting_structure": "a measured one from the Crystallography Open Database"}, "ground_state": {"method": "r²SCAN", "program": "dft", "energy_above_hull_meV_per_atom": 0, "magnetic_order": "ferromagnetic"}, "notes_on_the_results": {"notes": ["The plasma frequency is 1.37 eV in the ab plane and 0.66 along c, with a root mean square of 1.18.", "The resistivity times λ is 113 × 10⁻¹⁶ Ω m² in the ab plane and 303 along c, with a harmonic mean of 143.", "The mean plasma frequency is 1.18 eV for the majority spin and 0.01 eV for the minority spin, which add in squares. In these sums the two spins have 0.09 and 0.00 states per eV and atom. With one relaxation time, the current's spin polarisation is 100%, in favour of the majority spin.", "In this method it has few carriers, whose number rests on a slight overlap of the bands, so these figures are only rough.", "The remaining notes are on the crystal's structure and ground state.", "r²SCAN puts europium's filled 4f states too high, which often closes a gap, and then makes its magnetic order unreliable. In that functional the crystal's electrons nearly fill whole bands, so the real one may well be a semiconductor."]}, "run_times": {"this_property": ["r²SCAN single point with band energies (6 atoms, 864 k-points, bands at 56 k-points, spin-polarised): 42 s on 4 vCPUs (AMD EPYC).", "r²SCAN single point with band energies, 7 runs (6 atoms, 864 k-points, spin-polarised): from 17 s (bands at 308 k-points) to 28 s (bands at 320 k-points) on 16 vCPUs (AMD EPYC), summing to 2.5 min.", "BoltzTraP2, band interpolation and Boltzmann transport, 4 runs (6 atoms, 19 bands): from 12 s (56 irreducible k-points) to 21 s (765 irreducible k-points) on 4 vCPUs (AMD EPYC), summing to 58 s.", "Together these used 46 vCPU-minutes."]}}